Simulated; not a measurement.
{"formula": "Cs3NaW2O8", "space_group": "P-3m1", "property": "effective masses", "method": {"name": "r²SCAN without spin–orbit coupling or phonons, as the bare bands' conductivity masses, averaged over each edge's carriers at 300 K", "program": "The DFT code and BoltzTraP2 26.3.1"}, "notes": ["A carrier's mass is the harmonic mean over directions.", "The distance to the next band is the least at one k-point, among the states within 0.1 eV of the edge.", "The remaining notes are on the crystal's structure and ground state.", "In a wide-gap oxide of Ti, V, Nb, Ta, Mo or W, the gap in r²SCAN is typically 0 to 15% below the measured edge of absorption, by our tests."], "caution": "Some of these results are doubtful; see the notes after them.", "values": {"electron_mass_mₑ": 5.4, "electron_masses_by_direction_mₑ": {"in the ab plane": 7.4, "along c": 3.5}, "electron_density_of_states_mass_mₑ": 5.4, "effective_density_of_conduction_states_at_300_K_per_cm3": 3.2e+20, "conduction_bottom_at": "Γ", "distance_to_the_next_conduction_band_eV": 0.0, "hole_mass_mₑ": 9.2, "hole_masses_by_direction_mₑ": {"in the ab plane": 20, "along c": 4.4}, "hole_density_of_states_mass_mₑ": 11, "effective_density_of_valence_states_at_300_K_per_cm3": 9.5e+20, "valence_top_at": "K", "distance_to_the_next_valence_band_eV": 0.0}, "structure": {"cell": {"a": 6.361, "c": 8.253}, "sites": [["Cs", "1a", 0, 0, 0], ["Cs", "2d", "1/3", "2/3", 0.3302], ["Na", "1b", 0, 0, 0.5], ["W", "2d", "1/3", "2/3", 0.7648], ["O", "2d", "1/3", "2/3", 0.9791], ["O", "6i", 0.1812, 0.8188, 0.6892]], "relaxed_in": "r²SCAN", "starting_structure": "a calculated one from the Alexandria database"}, "ground_state": {"method": "r²SCAN", "program": "dft", "energy_above_hull_meV_per_atom": 7, "magnetic_order": "none"}, "notes_on_the_results": {"on_the_method": {"known_error": "We have no test on bands as narrow as its electrons' and holes', whose masses depend strongly on the functional, and whose real carriers often hop as small polarons."}}, "run_times": {"this_property": ["r²SCAN single point with band energies, 2 runs (14 atoms, 36 k-points): 15 s (bands at 20 k-points) and 18 s (bands at 31 k-points) on 4 vCPUs (Intel Xeon).", "r²SCAN single point with band energies, 4 runs (14 atoms, 36 k-points): from 13 s to 38 s (both of those: bands at 320 k-points) on 16 vCPUs (Intel Xeon), summing to 95 s.", "BoltzTraP2, band interpolation and Boltzmann transport (14 atoms, 12 bands, 330 irreducible k-points): 20 s on 4 vCPUs (AMD EPYC).", "Together these used 29 vCPU-minutes."]}}